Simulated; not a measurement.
{"series": "Ions by the loss of NCO from M(NCO)2, in the gas", "what_changes": "the central atom, M", "about": "These values are gathered from the members' own records, and the series may have further members that aren't given here. A pair of members is compared in the methods that have both. The methods disagree on it if two put it in opposite orders, each by more than any stated margin, and it's otherwise too close to tell if one is within that margin. Signs are counted likewise. A percentage is null where the mean size is within the margin. Agreement between methods doesn't show that they're right.", "quantities": [{"quantity": "the threshold at 0 K of dissociative attachment, with the electron on what is lost, in eV", "methods_and_checks": ["A threshold is the least energy that an electron has to bring for the parts at rest, with no barrier or resonance calculated, and a negative one means that the step gives out energy. Single points in PySCF, in a triple-zeta basis with diffuse functions (quadruple zeta for CCSD(T)), on ωB97X-D3(BJ) structures, with a shared spin–orbit shift and, unless the value is vertical, zero-point energy. A member may never have been made. Each ion has the lowest form that any start reached. Other isomers weren't searched for, and may lie lower. Thresholds of attachment aren't checked against measurements."], "members": [{"member": "e⁻ + Mg(NCO)2 → Mg(NCO) + NCO⁻", "ωB97M-V": 1.3, "PBE0-D3(BJ)": 1.18, "r²SCAN-D4": 1.22, "B2GP-PLYP-D3(BJ)": 1.22, "CCSD(T)": 1.24}, {"member": "e⁻ + Hf(NCO)2 → Hf(NCO) + NCO⁻", "ωB97M-V": 1.85, "PBE0-D3(BJ)": 1.96, "r²SCAN-D4": 2.05, "B2GP-PLYP-D3(BJ)": 1.97, "CCSD(T)": 1.82}, {"member": "e⁻ + Zn(NCO)2 → Zn(NCO) + NCO⁻", "ωB97M-V": 0.91, "PBE0-D3(BJ)": 0.91, "r²SCAN-D4": 0.9, "B2GP-PLYP-D3(BJ)": 0.89, "CCSD(T)": 1.01}, {"member": "e⁻ + Al(NCO)2 → Al(NCO) + NCO⁻", "ωB97M-V": -0.47, "PBE0-D3(BJ)": -0.09, "r²SCAN-D4": 0.11, "B2GP-PLYP-D3(BJ)": -0.23, "CCSD(T)": -0.38}, {"member": "e⁻ + Ga(NCO)2 → Ga(NCO) + NCO⁻", "ωB97M-V": -1.54, "PBE0-D3(BJ)": -1.3, "r²SCAN-D4": -1.18, "B2GP-PLYP-D3(BJ)": -1.42, "CCSD(T)": -1.54}, {"member": "e⁻ + In(NCO)2 → In(NCO) + NCO⁻", "ωB97M-V": -1.79, "PBE0-D3(BJ)": -1.65, "r²SCAN-D4": -1.53, "B2GP-PLYP-D3(BJ)": -1.84, "CCSD(T)": -1.9}, {"member": "e⁻ + Si(NCO)2 → Si(NCO) + NCO⁻", "ωB97M-V": 1.3, "PBE0-D3(BJ)": 1.25, "r²SCAN-D4": 1.26, "B2GP-PLYP-D3(BJ)": 1.23, "CCSD(T)": 1.17}, {"member": "e⁻ + Se(NCO)2 → Se(NCO) + NCO⁻", "ωB97M-V": -1.04, "PBE0-D3(BJ)": -0.93, "r²SCAN-D4": -0.97, "B2GP-PLYP-D3(BJ)": -1.05, "CCSD(T)": -1.07}, {"member": "e⁻ + Te(NCO)2 → Te(NCO) + NCO⁻", "ωB97M-V": -1.03, "PBE0-D3(BJ)": -0.92, "r²SCAN-D4": -0.95, "B2GP-PLYP-D3(BJ)": -1.01, "CCSD(T)": -1.05}], "agreement": {"margin": 0.05, "all methods": {"on_each_member's_sign": {"agree": 8, "disagree": 1}, "on_each_pair's_order": {"agree": 34, "disagree": 1, "too_close_to_tell": 1}}, "PBE0-D3(BJ) against ωB97M-V": {"on_each_member's_sign": {"agree": 9, "disagree": 0}, "on_each_pair's_order": {"agree": 34, "disagree": 0, "too_close_to_tell": 2}, "mean_difference": 0.102, "mean_absolute_difference_as_percent_of_the_mean_size": 11.2, "mean_absolute_difference_in_changes_between_members_as_percent_of_their_mean_size": 10.6}, "r²SCAN-D4 against ωB97M-V": {"on_each_member's_sign": {"agree": 8, "disagree": 1}, "on_each_pair's_order": {"agree": 34, "disagree": 0, "too_close_to_tell": 2}, "mean_difference": 0.158, "mean_absolute_difference_as_percent_of_the_mean_size": 15.0, "mean_absolute_difference_in_changes_between_members_as_percent_of_their_mean_size": 15.2}, "B2GP-PLYP-D3(BJ) against ωB97M-V": {"on_each_member's_sign": {"agree": 9, "disagree": 0}, "on_each_pair's_order": {"agree": 34, "disagree": 0, "too_close_to_tell": 2}, "mean_difference": 0.03, "mean_absolute_difference_as_percent_of_the_mean_size": 6.5, "mean_absolute_difference_in_changes_between_members_as_percent_of_their_mean_size": 7.5}, "CCSD(T) against ωB97M-V": {"on_each_member's_sign": {"agree": 9, "disagree": 0}, "on_each_pair's_order": {"agree": 34, "disagree": 0, "too_close_to_tell": 2}, "mean_difference": -0.0211, "mean_absolute_difference_as_percent_of_the_mean_size": 5.1, "mean_absolute_difference_in_changes_between_members_as_percent_of_their_mean_size": 5.6}}}, {"quantity": "the threshold at 0 K of dissociative ionisation, in eV", "methods_and_checks": ["A threshold is the least energy that an electron has to bring for the parts at rest, with no barrier or resonance calculated, and a negative one means that the step gives out energy. Single points in PySCF, in a triple-zeta basis with diffuse functions (quadruple zeta for CCSD(T)), on ωB97X-D3(BJ) structures, with a shared spin–orbit shift and, unless the value is vertical, zero-point energy. A member may never have been made. Each ion has the lowest form that any start reached. Other isomers weren't searched for, and may lie lower. The check that follows covers only the members that are marked as within it. On 16 measured thresholds of dissociative ionisation (of halomethanes, three hydrides and three carbonyls), ωB97M-V is off by a mean of 0.25 eV (2.1%), which passes the limit of 3% that was set beforehand, as do its trends."], "members": [{"member": "e⁻ + Mg(NCO)2 → Mg(NCO)⁺ + NCO + 2 e⁻", "ωB97M-V": 12.47, "PBE0-D3(BJ)": 12.48, "r²SCAN-D4": 12.4, "B2GP-PLYP-D3(BJ)": 12.64, "CCSD(T)": 12.58}, {"member": "e⁻ + Hf(NCO)2 → Hf(NCO)⁺ + NCO + 2 e⁻", "note": "In ωB97M-V, Hf(NCO)⁺ is a mixture of spins (⟨S²⟩ is 0.25, against 0.00 for a pure singlet), and no energy is corrected for that.", "ωB97M-V": 12.03, "PBE0-D3(BJ)": 12.02, "r²SCAN-D4": 11.99, "B2GP-PLYP-D3(BJ)": 12.26, "CCSD(T)": 12.19}, {"member": "e⁻ + Zn(NCO)2 → Zn(NCO)⁺ + NCO + 2 e⁻", "ωB97M-V": 13.26, "PBE0-D3(BJ)": 13.25, "r²SCAN-D4": 13.28, "B2GP-PLYP-D3(BJ)": 13.39, "CCSD(T)": 13.46}, {"member": "e⁻ + Al(NCO)2 → Al(NCO)⁺ + NCO + 2 e⁻", "ωB97M-V": 12.21, "PBE0-D3(BJ)": 12.34, "r²SCAN-D4": 12.3, "B2GP-PLYP-D3(BJ)": 12.38, "CCSD(T)": 12.34}, {"member": "e⁻ + Ga(NCO)2 → Ga(NCO)⁺ + NCO + 2 e⁻", "ωB97M-V": 11.8, "PBE0-D3(BJ)": 11.82, "r²SCAN-D4": 11.85, "B2GP-PLYP-D3(BJ)": 11.96, "CCSD(T)": 11.92}, {"member": "e⁻ + In(NCO)2 → In(NCO)⁺ + NCO + 2 e⁻", "ωB97M-V": 11.0, "PBE0-D3(BJ)": 11.07, "r²SCAN-D4": 11.17, "B2GP-PLYP-D3(BJ)": 11.17, "CCSD(T)": 11.03}, {"member": "e⁻ + Si(NCO)2 → Si(NCO)⁺ + NCO + 2 e⁻", "ωB97M-V": 11.5, "PBE0-D3(BJ)": 11.72, "r²SCAN-D4": 11.71, "B2GP-PLYP-D3(BJ)": 11.7, "CCSD(T)": 11.66}, {"member": "e⁻ + Se(NCO)2 → Se(NCO)⁺ + NCO + 2 e⁻", "ωB97M-V": 11.49, "PBE0-D3(BJ)": 11.46, "r²SCAN-D4": 11.33, "B2GP-PLYP-D3(BJ)": 11.55, "CCSD(T)": 11.59}, {"member": "e⁻ + Te(NCO)2 → Te(NCO)⁺ + NCO + 2 e⁻", "ωB97M-V": 11.2, "PBE0-D3(BJ)": 11.16, "r²SCAN-D4": 11.02, "B2GP-PLYP-D3(BJ)": 11.26, "CCSD(T)": 11.27}], "agreement": {"margin": 0.05, "all methods": {"on_each_member's_sign": {"agree": 9, "disagree": 0}, "on_each_pair's_order": {"agree": 34, "disagree": 1, "too_close_to_tell": 1}}, "PBE0-D3(BJ) against ωB97M-V": {"on_each_member's_sign": {"agree": 9, "disagree": 0}, "on_each_pair's_order": {"agree": 35, "disagree": 0, "too_close_to_tell": 1}, "mean_difference": 0.04, "mean_absolute_difference_as_percent_of_the_mean_size": 0.5, "mean_absolute_difference_in_changes_between_members_as_percent_of_their_mean_size": 11.5}, "r²SCAN-D4 against ωB97M-V": {"on_each_member's_sign": {"agree": 9, "disagree": 0}, "on_each_pair's_order": {"agree": 34, "disagree": 1, "too_close_to_tell": 1}, "mean_difference": 0.01, "mean_absolute_difference_as_percent_of_the_mean_size": 0.9, "mean_absolute_difference_in_changes_between_members_as_percent_of_their_mean_size": 20.0}, "B2GP-PLYP-D3(BJ) against ωB97M-V": {"on_each_member's_sign": {"agree": 9, "disagree": 0}, "on_each_pair's_order": {"agree": 35, "disagree": 0, "too_close_to_tell": 1}, "mean_difference": 0.15, "mean_absolute_difference_as_percent_of_the_mean_size": 1.3, "mean_absolute_difference_in_changes_between_members_as_percent_of_their_mean_size": 8.0}, "CCSD(T) against ωB97M-V": {"on_each_member's_sign": {"agree": 9, "disagree": 0}, "on_each_pair's_order": {"agree": 35, "disagree": 0, "too_close_to_tell": 1}, "mean_difference": 0.12, "mean_absolute_difference_as_percent_of_the_mean_size": 1.0, "mean_absolute_difference_in_changes_between_members_as_percent_of_their_mean_size": 7.4}}}, {"quantity": "the threshold at 0 K of dissociative attachment, with the electron on what remains, in eV", "methods_and_checks": ["A threshold is the least energy that an electron has to bring for the parts at rest, with no barrier or resonance calculated, and a negative one means that the step gives out energy. Single points in PySCF, in a triple-zeta basis with diffuse functions (quadruple zeta for CCSD(T)), on ωB97X-D3(BJ) structures, with a shared spin–orbit shift and, unless the value is vertical, zero-point energy. A member may never have been made. Each ion has the lowest form that any start reached. Other isomers weren't searched for, and may lie lower. Thresholds of attachment aren't checked against measurements."], "members": [{"member": "e⁻ + Mg(NCO)2 → Mg(NCO)⁻ + NCO", "ωB97M-V": 3.1, "PBE0-D3(BJ)": 3.02, "r²SCAN-D4": 3.12, "B2GP-PLYP-D3(BJ)": 3.27, "CCSD(T)": 3.13}, {"member": "e⁻ + Hf(NCO)2 → Hf(NCO)⁻ + NCO", "ωB97M-V": 4.92, "PBE0-D3(BJ)": 4.76, "r²SCAN-D4": 4.71, "B2GP-PLYP-D3(BJ)": 5.1, "CCSD(T)": 4.89}, {"member": "e⁻ + Zn(NCO)2 → Zn(NCO)⁻ + NCO", "ωB97M-V": 2.13, "PBE0-D3(BJ)": 2.16, "r²SCAN-D4": 2.11, "B2GP-PLYP-D3(BJ)": 2.28, "CCSD(T)": 2.31}, {"member": "e⁻ + Al(NCO)2 → Al(NCO)⁻ + NCO", "ωB97M-V": 2.92, "PBE0-D3(BJ)": 2.96, "r²SCAN-D4": 3.05, "B2GP-PLYP-D3(BJ)": 3.17, "CCSD(T)": 2.94}, {"member": "e⁻ + Ga(NCO)2 → Ga(NCO)⁻ + NCO", "ωB97M-V": 1.65, "PBE0-D3(BJ)": 1.71, "r²SCAN-D4": 1.73, "B2GP-PLYP-D3(BJ)": 1.87, "CCSD(T)": 1.7}, {"member": "e⁻ + In(NCO)2 → In(NCO)⁻ + NCO", "ωB97M-V": 1.08, "PBE0-D3(BJ)": 1.1, "r²SCAN-D4": 1.11, "B2GP-PLYP-D3(BJ)": 1.17, "CCSD(T)": 1.04}, {"member": "e⁻ + Si(NCO)2 → Si(NCO)⁻ + NCO", "ωB97M-V": 3.63, "PBE0-D3(BJ)": 3.32, "r²SCAN-D4": 3.22, "B2GP-PLYP-D3(BJ)": 3.61, "CCSD(T)": 3.46}, {"member": "e⁻ + Se(NCO)2 → Se(NCO)⁻ + NCO", "ωB97M-V": -0.11, "PBE0-D3(BJ)": -0.03, "r²SCAN-D4": -0.07, "B2GP-PLYP-D3(BJ)": -0.01, "CCSD(T)": -0.12}, {"member": "e⁻ + Te(NCO)2 → Te(NCO)⁻ + NCO", "ωB97M-V": 0.01, "PBE0-D3(BJ)": 0.09, "r²SCAN-D4": 0.06, "B2GP-PLYP-D3(BJ)": 0.16, "CCSD(T)": 0.03}], "agreement": {"margin": 0.05, "all methods": {"on_each_member's_sign": {"agree": 7, "disagree": 0, "too_close_to_tell": 2}, "on_each_pair's_order": {"agree": 36, "disagree": 0}}, "PBE0-D3(BJ) against ωB97M-V": {"on_each_member's_sign": {"agree": 7, "disagree": 0, "too_close_to_tell": 2}, "on_each_pair's_order": {"agree": 36, "disagree": 0}, "mean_difference": -0.0267, "mean_absolute_difference_as_percent_of_the_mean_size": 4.4, "mean_absolute_difference_in_changes_between_members_as_percent_of_their_mean_size": 7.1}, "r²SCAN-D4 against ωB97M-V": {"on_each_member's_sign": {"agree": 8, "disagree": 0, "too_close_to_tell": 1}, "on_each_pair's_order": {"agree": 36, "disagree": 0}, "mean_difference": -0.0322, "mean_absolute_difference_as_percent_of_the_mean_size": 5.1, "mean_absolute_difference_in_changes_between_members_as_percent_of_their_mean_size": 8.8}, "B2GP-PLYP-D3(BJ) against ωB97M-V": {"on_each_member's_sign": {"agree": 7, "disagree": 0, "too_close_to_tell": 2}, "on_each_pair's_order": {"agree": 36, "disagree": 0}, "mean_difference": 0.143, "mean_absolute_difference_as_percent_of_the_mean_size": 6.8, "mean_absolute_difference_in_changes_between_members_as_percent_of_their_mean_size": 4.5}, "CCSD(T) against ωB97M-V": {"on_each_member's_sign": {"agree": 8, "disagree": 0, "too_close_to_tell": 1}, "on_each_pair's_order": {"agree": 36, "disagree": 0}, "mean_difference": 0.00556, "mean_absolute_difference_as_percent_of_the_mean_size": 2.8, "mean_absolute_difference_in_changes_between_members_as_percent_of_their_mean_size": 5.0}}}]}